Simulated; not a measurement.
{"formula": "SnCl2", "space_group": "Pnma", "property": "relaxed structure and ground state", "method": {"name": "rVV10", "program": "VASP 6.6.1", "in_general": "The crystal is relaxed with density functional theory in VASP, a plane-wave PAW code, using rVV10, a nonlocal van der Waals functional, with spin. DFT starts from a learned potential's guess (PET-MAD or PET-OMat) where that lies near the starting structure, and from the starting structure too where the guess goes far. A few collinear magnetic orders are tried wherever a moment survives, and the relaxation keeps the starting symmetry unless such an order lowers it. All this is at 0 K, for perfectly ordered crystals, without zero-point energy, spin–orbit coupling or a Hubbard U. VASP gives the energies, forces and stresses, and our own optimiser moves the atoms and the cell, with the stress corrected for the finite cutoff."}, "values": {"volume_Å3_per_atom": 26.37, "density_g_per_cm3": 3.98, "formation_energy_eV_per_atom": -1.257, "band_gap_eV": 3.04, "least_direct_gap_eV": 3.26, "magnetic_order": "none"}, "structure": {"cell": {"a": 7.744, "b": 4.44, "c": 9.203}, "sites": [["Sn", "4c", 0.2332, 0.25, 0.0804], ["Cl", "4c", 0.0199, 0.25, 0.8424], ["Cl", "4c", 0.1421, 0.25, 0.4211]], "relaxed_in": "rVV10", "starting_structure": "a measured one from the Crystallography Open Database", "before_relaxation": {"space_group": "Pnma", "cell": {"a": 7.793, "b": 4.43, "c": 9.207}, "sites": [["Sn", "4c", 0.231, 0.25, 0.074], ["Cl", "4c", 0.022, 0.25, 0.845], ["Cl", "4c", 0.144, 0.25, 0.425]]}}, "measured": ["Measured at an unlisted temperature: a = 7.793 Å, b = 4.430 Å and c = 9.207 Å (Acta Crystallographica 14, 1002, 1961; COD 2310517). The relaxed volume is 0.5% smaller. In the measured cell, the relaxed fractional coordinates put every atom within 0.07 Å of its measured place."], "notes_on_the_results": {"notes": ["Relaxed SnCl₂: space group Pnma, 12 atoms in the primitive cell, 26.37 Å³ per atom, 3.98 g/cm³", "Neighbours: Sn has 7 Cl at 2.74 to 3.21 Å [2 more Cl at 3.79 Å]. Cl1 has 3 Sn (1 at 2.74 and 2 at 3.05 Å). Cl2 has 4 Sn (2 at 2.83, 1 at 3.17 and 1 at 3.21 Å).", "Formation energy: −1.257 eV per atom, from grey Sn (space group Fd-3m) and Cl₂ molecules.", "Magnetism: no moments survive from a start with parallel spins.", "Band gap (rVV10): 3.04 eV, indirect, from a point near k = (0, 0.4, 0) to a point near k = (0.42, 0, 0.4). The least direct gap is 3.26 eV, at a point near k = (0.42, 0, 0.29). Here k is in the reciprocal axes of the conventional cell."]}, "run_times": {"this_calculation": ["VASP, rVV10 single point (12 atoms, 16 k-points, spin-polarised, light settings): 58 s on 16 vCPUs (AMD EPYC).", "The learned potential PET-OMat, finite-difference Hessian to precondition DFT's relaxation, 3 runs (12 atoms): 10 s each on 4 vCPUs (AMD EPYC), summing to 30 s.", "VASP, rVV10 relaxation, 3 runs (12 atoms): from 3.2 min (16 k-points, 3 steps) to 7.7 min (16 k-points, 8 steps) on 16 vCPUs (AMD EPYC), summing to 17 min.", "VASP, rVV10 single point with band energies (12 atoms, 45 k-points, bands at 115 k-points): 3.3 min on 16 vCPUs (AMD EPYC).", "Together these used 5.7 vCPU-hours."]}}